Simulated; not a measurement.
{"formula": "LaB3O6", "space_group": "P2_1/c", "property": "large polarons", "method": {"name": "r²SCAN, by Fröhlich's model and Feynman's solution of it, from the band masses, the Born charges and the vibrations at Γ", "program": "dft", "known_error": "In our tests on six simple semiconductors and halides, the electrons' coupling lay within 20% of the value that follows from measurements in five (listed by Devreese, arXiv:cond-mat/0004497) and was half of it in CuCl (whose measured phonon we took from memory), and holes, edges of d or f bands and compounds of Pb, Bi or Po weren't tested."}, "notes": ["Masses are in electron masses, at the polar phonons' energy from each band edge, and α is the Fröhlich coupling. The model leaves out short-range forces, which can trap a carrier whatever its α.", "Here k is in the reciprocal vectors of the cell that is given.", "The remaining notes are on the crystal's structure and ground state.", "The measured crystal that matches it was made under high pressure, and may be only metastable at normal pressure.", "The gap in r²SCAN is typically 20 to 30% too narrow, by our tests."], "caution": "Some of these results are doubtful; see the notes after them.", "structure": {"cell": {"a": 4.242, "b": 11.734, "c": 7.313, "beta": 91.14}, "sites": [["La", "4e", 0.2194, 0.1241, 0.3815], ["B", "4e", 0.1956, 0.0937, 0.874], ["B", "4e", 0.3112, 0.6218, 0.4274], ["B", "4e", 0.3233, 0.666, 0.7887], ["O", "4e", 0.153, 0.6275, 0.6104], ["O", "4e", 0.2066, 0.524, 0.3191], ["O", "4e", 0.2206, 0.7159, 0.3079], ["O", "4e", 0.2501, 0.5904, 0.9367], ["O", "4e", 0.3329, 0.1679, 0.7367], ["O", "4e", 0.3494, 0.1206, 0.0463]], "relaxed_in": "r²SCAN", "starting_structure": "a measured one from the Crystallography Open Database"}, "values": {"electron_frohlich_coupling": 16.4, "electron_polaron_binding_meV": null, "electron_polaron_mass_m_e": null, "hole_frohlich_coupling": 6.9, "hole_polaron_binding_meV": null, "hole_polaron_mass_m_e": null, "mean_longitudinal_polar_phonon_meV": 65}, "ground_state": {"method": "r²SCAN", "program": "dft", "energy_above_hull_meV_per_atom": 2, "magnetic_order": "none"}, "notes_on_the_results": {"notes": ["ε∞ is 3.51 and ε₀ is 14.0, and 1/ε∞ − 1/ε₀, as a mean over directions, is 0.213. The longitudinal polar modes that screen most lie between 21 and 155 meV. One mean stands for them only roughly.", "Electrons, at the zone-boundary point k = (0.5, 0, 0): the conductivity mass is 22, and α uses ⟨√m⟩² = 24. Summed over the polar modes, α is 16.35, and with a mean phonon of 65 meV the length √(ħ/2mω) is 1.6 Å. The polaron is bound by 2040 meV, and its mass is 32000. The polaron's binding and mass count as no value, since so strongly coupled a carrier may well trap itself and hop, which a large polaron's model doesn't describe.", "Holes, at the zone-boundary point k = (0.5, 0, 0): the conductivity mass is 3.9, and α uses ⟨√m⟩² = 4.3. Summed over the polar modes, α is 6.90, and with a mean phonon of 66 meV the length √(ħ/2mω) is 3.7 Å. The polaron is bound by 523 meV, and its mass is 120. With the band's anisotropy, the coupling is taken to add to the polaron's mass as α = 7.94 would in a round band. By direction and band, the masses run from about 2.6 to 9.2 or more, so one mass stands for them only roughly. The polaron's binding and mass count as no value, since so strongly coupled a carrier may well trap itself and hop, which a large polaron's model doesn't describe. Another valley at Γ, 0.12 eV further from the gap, is left out."]}, "run_times": {"this_property": ["r²SCAN DFPT Γ-point phonons, permittivity and Born charges with their ground state (40 atoms, 24 k-points, further k-points of its own for the field's response): 2.4 min on 16 vCPUs (AMD EPYC).", "r²SCAN single point with band energies (40 atoms, 24 k-points, bands at 105 k-points): 26 s on 16 vCPUs (AMD EPYC).", "r²SCAN single point with band energies, 3 runs (40 atoms, 24 k-points, bands at 5 k-points): 17 to 18 s each on 4 vCPUs (AMD EPYC), summing to 52 s.", "Together these used 49 vCPU-minutes."]}}